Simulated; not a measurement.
{"formula": "La2Mg3Rh2", "space_group": "C2/m", "property": "optical response and colour of a metal", "method": {"name": "r²SCAN", "program": "dft", "known_error": "In our tests on 21 metals, its reflectance near 633 nm missed the measured one by 4 percentage points in the median, but by 19 to 28 in copper, TiN and AuAl₂, and in an earlier test by 38 in VN."}, "notes": ["The spectrum is that of independent particles, without local fields or spin–orbit coupling. The free electrons' damping isn't calculated, but taken as 0.1 eV. The transitions between bands are smeared by 0.1 eV, and their lifetimes, which would smooth peaks and dips, are left out.", "A reflectance is a flat surface's at normal incidence, and the colour is that of its mirror reflection in daylight. They and ε are means over polarisations. The film is free-standing and has that mean ε, and the sunlight is AM1.5G. The sphere is far smaller than the wavelength, and a value for a range is a mean over photon energy.", "r²SCAN misplaces the f levels of La, so the transitions from or to them are unreliable.", "The lowest plasmon is taken as the first energy at which ε₁ rises through zero with an ε₂ under 2, or under 5 if that zero is sharp. The strongest peak of energy loss can lie far higher. Over 8 eV ε₁ often grazes zero, so the plasmon can be many eV wide, and another zero could have counted. Its energy hasn't been tested against measurement."], "values": {"unscreened_plasma_energy_of_free_electrons_eV": 3.17, "least_unscreened_plasma_energy_over_polarisations_eV": 2.88, "polarisation_of_plasmon_and_onset": "in the direction in which the crystal conducts best", "lowest_plasmon_eV": 11.47, "interband_onset_eV": null, "reflectance_percent": {"450 nm": 53, "550 nm": 55, "633 nm": 54, "650 nm": 54}, "permittivity_at_633_nm": {"ε1": -0.4, "ε2": 21}, "interband_ε2": {"0.5 eV": 57, "0.75 eV": 47, "1 eV": 34, "1.25 eV": 27, "1.5 eV": 20, "2 eV": 20, "3 eV": 13, "5 eV": 5.7}, "plasmonic_quality_−ε1/ε2_at_633_nm": 0.02, "colour_CIELAB": {"L*": 79, "a*": 0, "b*": 2, "C*": 2}, "sunlight_absorbed_by_an_opaque_piece_percent": 42, "daylight_through_a_10_nm_film_percent": 24, "width_of_hyperbolic_range_eV": 0.0, "absorption_of_a_small_sphere_in_water_um2_per_um3": {"400 to 700 nm": 17, "700 to 1350 nm": 5.8}, "mean_interband_ε2_from_800_to_2500_nm": 36}, "structure": {"cell": {"a": 10.589, "b": 4.188, "c": 7.836, "beta": 112.48}, "sites": [["La", "4i", 0.3517, 0, 0.2162], ["Mg", "2a", 0, 0, 0], ["Mg", "4i", 0.1397, 0, 0.4345], ["Rh", "4i", 0.3505, 0, 0.8059]], "relaxed_in": "r²SCAN", "starting_structure": "a calculated one from the Alexandria database"}, "ground_state": {"method": "r²SCAN", "program": "dft", "energy_above_hull_meV_per_atom": 25, "magnetic_order": "none"}, "notes_on_the_results": {"notes": ["The free electrons' plasma energy is 3.17 eV (3.5 along b, 3.1 perpendicular to the bc plane and 2.9 along c). The plasmon is given for light polarised in the direction in which the crystal conducts best. With the transitions between bands, the lowest plasmon lies at 11.47 eV, where that polarisation's ε₁ rises through zero and ε₂, with the free electrons' part, is 0.75.", "For light polarised in the direction in which the crystal conducts best, the ε₂ of the transitions between bands is already over 1 at 0.3 eV, the lowest energy that is looked at, so no onset is given. A clear window, in which it stays under 1 just above the plasmon, is looked for only where the plasmon lies under 5 eV.", "At 633 nm, by axis, ε is −3.6 + 22i along b, −0.54 + 17i at 31° from a and 3.0 + 23i at 54° from c. Depending on the polarisation, the reflectance runs from 50 to 58%, a contrast of 9 points by the unrounded values.", "The absorption of a small sphere of it in water has no strong, clear peak between 0.5 and 5 eV, but rises to 95 μm² per μm³ by 5 eV. The sphere's plasmon needs ε₁ near −3.5 and a small ε₂.", "From 0.80 eV to 2.40 eV, ε₁ is negative for one polarisation and positive for another. But to count as hyperbolic it has to be larger in size than ε₂ in both, and no such range is 0.05 eV wide. Within that stretch it comes nearest at 1.59 eV, where ε is −5.3 + 16i along c and 7.2 + 23i perpendicular to the bc plane."]}, "run_times": {"this_property": ["r²SCAN single point with independent-particle optics (7 atoms, 450 k-points, 124 bands, k·p interpolation between the k-points): 3.2 min on 4 vCPUs (AMD EPYC)."]}}